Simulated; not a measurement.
{"formula": "Fe5Ga3", "space_group": "Cmmm", "property": "plasma frequency and Fermi velocity", "method": {"name": "r²SCAN", "program": "The DFT code and BoltzTraP2 26.3.1", "known_error": "In our tests on 28 metals, its plasma frequencies missed the measured ones by 13% in the median and were mostly too high, most of all in the magnets Fe and FeSn, at 1.7 and 2.6 times the measured."}, "notes": ["BoltzTraP2 interpolated the bands from 808 irreducible k-points. The sums over the Fermi surface are at 300 K, without spin–orbit coupling. The plasma frequency is Drude's, unscreened. All electrons are taken to have one mean free path λ, which isn't calculated. Correlations that make electrons heavier are left out.", "These are the figures of the magnetic order that is given, and can change much with that order.", "The remaining notes are on the crystal's structure and ground state.", "r²SCAN puts the magnetic metals Cr, Fe and Co too low in energy beside many of their compounds, so one that has been made can seem unstable, most of all where that element is among its competing phases.", "r²SCAN can give a metal moments that are too large, or that the real one lacks, and can choose the wrong order."], "structure": {"cell": {"a": 7.571, "b": 7.738, "c": 3.471}, "sites": [["Fe", "2a", 0, 0, 0], ["Fe", "4e", 0.25, 0.25, 0], ["Fe", "4h", 0.2499, 0, 0.5], ["Ga", "2b", 0.5, 0, 0], ["Ga", "4j", 0, 0.2368, 0.5]], "relaxed_in": "r²SCAN", "starting_structure": "a calculated one from the Alexandria database"}, "values": {"plasma_frequency_eV": 5.38, "rms_fermi_velocity_1e5_m_per_s": 6.27, "resistivity_times_mean_free_path_1e-16_ohm_m2": 12.9, "lowest_plasma_frequency_eV": 5.25, "highest_plasma_frequency_eV": 5.48, "resistivity_times_mean_free_path_along_best_axis_1e-16_ohm_m2": 12.4, "resistivity_times_mean_free_path_along_worst_axis_1e-16_ohm_m2": 13.6, "spin_polarisation_of_current_percent": 80}, "ground_state": {"method": "r²SCAN", "program": "dft", "energy_above_hull_meV_per_atom": 27, "magnetic_order": "ferromagnetic"}, "notes_on_the_results": {"notes": ["The plasma frequency is 5.48 eV along c, 5.41 along b and 5.25 along a, with a root mean square of 5.38.", "The resistivity times λ is 12.4 × 10⁻¹⁶ Ω m² along c, 12.8 along b and 13.6 along a, with a harmonic mean of 12.9.", "The mean plasma frequency is 5.11 eV for the majority spin and 1.70 eV for the minority spin, which add in squares. In these sums the two spins have 0.15 and 0.21 states per eV and atom, with root-mean-square velocities of 9.13 and 2.61 × 10⁵ m/s. With one relaxation time, the current's spin polarisation is 80%, in favour of the majority spin."]}, "run_times": {"this_property": ["r²SCAN single point with band energies, 6 runs (8 atoms, 900 k-points, spin-polarised): from 18 s (bands at 125 k-points) to 55 s (bands at 404 k-points) on 16 vCPUs, summing to 2.5 min.", "BoltzTraP2, band interpolation and Boltzmann transport, 3 runs (8 atoms): from 17 s (11 bands, 808 irreducible k-points) to 21 s (10 bands, 301 irreducible k-points) on 4 vCPUs (AMD EPYC), summing to 59 s.", "Together these used 44 vCPU-minutes."]}}